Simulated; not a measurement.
{"formula": "CdGe3Br8", "space_group": "R-3m", "property": "band gap", "method": {"name": "HSE06, without phonons or spin–orbit coupling, but for the values that name the coupling", "program": "dft", "known_error": "In our tests on 31 oxides and halides of Zn, Cd, Ga, In, Ge, Sn or Sb, HSE06's gap was nearly always narrower than the measured one, by 0.55 eV on average."}, "notes": ["Coordinates of k are in the reciprocal axes of the conventional cell."], "values": {"band_gap_eV": 3.22, "gap_type": "indirect", "valence_top_at": "zone-boundary point k = (0, 0.5, 1)", "conduction_bottom_at": "zone-boundary point k = (0, 0, 1.5)", "least_direct_gap_eV": 3.3, "least_direct_gap_at": "zone-boundary point k = (0, 0, 1.5)", "band_gap_with_spin_orbit_eV": 3.2}, "structure": {"cell": {"a": 7.986, "c": 19.016}, "sites": [["Cd", "3a", 0, 0, 0], ["Ge", "9e", 0.5, 0, 0], ["Br", "6c", 0, 0, 0.2486], ["Br", "18h", 0.1651, 0.8349, 0.0839]], "relaxed_in": "r²SCAN+rVV10", "starting_structure": "a calculated one from the Alexandria database"}, "ground_state": {"method": "r²SCAN+rVV10", "program": "dft", "energy_above_hull_meV_per_atom": 16, "band_gap_eV": 2.69, "magnetic_order": "none"}, "notes_on_the_results": {"notes": ["The gap with spin–orbit coupling is HSE06's, less the 0.02 eV that the coupling takes from the gap in r²SCAN on this structure.", "The remaining notes are on the crystal's structure and ground state.", "The crystal's relaxation began in space group C2/m with 12 atoms in the primitive cell, and ended within 0.03 Å of the higher symmetry of space group R-3m."]}, "run_times": {"this_property": ["HSE06 single point with band energies, 2 runs (12 atoms, 3×3×3 k-mesh): 17 s (bands at 1 k-point) and 39 s (bands at 7 k-points) on 16 vCPUs (Intel Xeon).", "r²SCAN single point, 2 runs (12 atoms): 5 s (3×3×3 k-mesh) and 19 s (120 k-points) on 4 vCPUs.", "r²SCAN single point with band energies, 2 runs (12 atoms, 3×3×3 k-mesh): 10 s (bands at 81 k-points) and 13 s (bands at 70 k-points) on 16 vCPUs (Intel Xeon).", "r²SCAN+SOC single point with band energies (12 atoms, 3×3×3 k-mesh, with a search for the band edges over many further k-points): 19 s on 16 vCPUs (Intel Xeon).", "Together these used 28 vCPU-minutes.", "Of these, the runs added for a study of the band edges with spin–orbit coupling (methods run: r²SCAN, r²SCAN+SOC) used 13 vCPU-minutes.", "A calculation may also rest on runs that weren't added for it."]}}